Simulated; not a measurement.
{"formula": "SiC", "crystal": "3C-SiC", "space_group": "F-43m", "property": "how much a point defect lowers the lattice thermal conductivity", "of": {"defect": "Be on C's site", "site": "4c (0.25, 0.25, 0.25)", "charge": 0, "unpaired_electrons": 2, "guest's_distance_from_that_site_in_r²SCAN_Å": 0.04, "masses_amu": {"Be": 9.0, "C": 12.0}, "1e20_per_cm3_as_percent_of_the_atoms": 0.1}, "series": ["Defects on C's site in 3C-SiC, at a charge of 0, as scatterers of heat", "Be on C's site in 3C-SiC, at each charge, as a scatterer of heat", "Be on C's site in different crystals, at a charge of 0, as a scatterer of heat"], "method": {"programs": "VASP 6.6.1 for the forces, phono3py 4.13 for three-phonon scattering and the Boltzmann equation, FourPhonon 1.3 for four-phonon scattering, and our own scripts for the sum over the three lowest branches, isotope scattering (by Tamura's formula), relaxations, force constants and T-matrix", "steps": ["The defect's spin and starting structure were taken from a separate search of ours in VASP, among several structures. By that search's energies in r²SCAN, set against HSE06's band edges, this is its stable charge for Fermi levels from 1.33 to 1.86 eV above the valence-band top, in a gap of 2.23 eV.", "It was relaxed in r²SCAN in supercells of 64 and 216 sites, and from r²SCAN's structure in HSE06 and in PBEsol in 64, each at that method's own lattice constants, with its spin held. Since one k-point can distort a defect in the small supercell, r²SCAN relaxed it there with 4 symmetric ones, and the force that one alone then leaves was taken out of the other two methods' relaxations. Its distances and stretching constants are given for the large supercell in r²SCAN, and for the small one in the other two. ", "In each of those, force constants were calculated for the guest and its first neighbours, and for any far-moved or spin-bearing atoms and their neighbours, by moves of ±0.02 Å, with symmetry used for equivalent atoms. In r²SCAN's small supercell that was done for the nearest 17 atoms, out to about the second neighbours, and every method takes the outer ones' part from there. HSE06 and PBEsol take the change from the small supercell to the large one from r²SCAN. Further out, to about 8 Å, the change in the force constants comes from the defect's strain and the pure crystal's third-order constants.", "Each phonon's rate of scattering is the T-matrix's, which holds to all orders for one defect in an endless crystal (after Mingo and others, 2010). It's averaged over the defect's orientations, multiplied by the concentration, and added to the phonon's other rates. A rate that is given for a frequency is a weighted mean over the phonons within about 12% of it, each scaled to it as the fourth power (or within about 20% and as the square, for the pure crystal's). So near a sharp resonance it can be far from the rate at that very frequency. Mass and bonds interfere, so their separate parts don't add up to the whole. A resonance here is a frequency at which one scattering channel's phase shift rises through an odd multiple of π/2, where that channel scatters as strongly as it can. It may be sharp or very broad, and is counted only if the shift goes on by at least 0.1π before it falls back. The shifts are found with the crystal's spectrum smoothed over about 0.2% of its highest frequency, so a resonance that needs a sharper feature of that spectrum, such as a flat band's edge, isn't counted. In 200 tests on coarser grids of frequencies and wavevectors, 96% gave the same result within 3%. In the others the lowest resonance moved by up to 60%, or was found on only one grid.", "The pure crystal was relaxed in each method, at 0 K and with no thermal expansion. HSE06's was relaxed in r²SCAN with the hybrid's change in the forces and stress added, as found in a supercell of 64 atoms.", "Its harmonic force constants come from moving each atom by ±0.02 Å, in r²SCAN in a supercell of 216 atoms. HSE06's and PBEsol's are those, plus the method's own difference from r²SCAN in 64 atoms. Each supercell has one k-point, away from Γ, and a cutoff of 420 eV. The dipoles' long-range part has VASP's Born charges in PBEsol, and the electronic permittivity in r²SCAN from our DFT code. It's multiplied by 1.02 in HSE06 and 0.92 in PBEsol, as fitted to their distant force constants.", "Its third- and fourth-order constants were fitted to the forces in small, randomly shaken supercells, in r²SCAN and in PBEsol. HSE06 has no fit of its own. It takes r²SCAN's, with the third order multiplied by 1.02, the ratio of the two methods' cubic forces in one shaken supercell.", "The conductivity is the lattice's alone, with three-phonon, four-phonon and natural isotope scattering, and is a mean over directions unless one is named. Relaxation times were summed over a mesh of 29,791 wavevectors, except in the three lowest branches, which our own script summed over 6,000 distinct ones that crowd towards Γ. There the three- and four-phonon rates are interpolated, with the three-phonon ones near Γ calculated on meshes two and four times as fine. For longer waves than were calculated, both are taken to fall as the square of the frequency. What the full solution of the Boltzmann equation adds to the relaxation times' result was taken from a mesh of 9,261 wavevectors, and the tunnelling between branches was added."], "known_error": "This method missed our pass mark against measurements at 300 K. For 11 impurities that give few free carriers, r²SCAN's added thermal resistivity is typically off by a factor of 1.6, either way, where the mark was 1.5. The worst three are off by 2.5 to 3, and the conductivity itself typically by 22%. Of 21 pairs of their samples that differ clearly, 15 are in the right order. A twelfth impurity gave no result. The change in the force constants is cut off beyond the nearest atoms, in every method alike. Against r²SCAN's own forces for a frozen sound wave, on ten dopants, that put the bonds' part of the scattering off by about 10% in the middle of the acoustic band, and by a typical factor of 1.5 (2.7 at worst) at the lowest frequencies tested, either way. Against published calculations of 12 defects, r²SCAN's added resistivity is within 40% for nine. For three shallow dopants it's about two to four times smaller than theirs, which we haven't explained."}, "results": {"r²SCAN": {"mean_conductivity_at_300_K_W_per_m_K": {"pure": 477, "1e17 per cm³": 474, "1e18 per cm³": 449, "1e19 per cm³": 331, "1e20 per cm³": 149, "1e21 per cm³": 40.6}, "defects_per_cm3_that_lower_it_by": {"a tenth": 1.9e+18, "half": 3.2e+19}, "with_1e20_defects_per_cm3": {"fall_at_300_K_percent": 69, "added_thermal_resistivity_at_300_K_m_K_per_kW": 4.6, "conductivity_at_300_K_with_part_of_the_scattering_W_per_m_K": {"the change of mass alone": 474, "the change of the bonds alone": 148}, "other_conductivities_W_per_m_K": {"at 200 K": {"pure": 921, "with_defects": 195}, "at 400 K": {"pure": 317, "with_defects": 124}, "at 600 K": {"pure": 190, "with_defects": 93.3}, "with boundaries that limit free paths to 20 nm, at 300 K": {"pure": 37.9, "with_defects": 26.8}, "with boundaries that limit free paths to 100 nm, at 300 K": {"pure": 115, "with_defects": 51.7}, "with boundaries that limit free paths to 1000 nm, at 300 K": {"pure": 282, "with_defects": 78.3}}, "below_which_half_of_the_heat_is_carried_by_relaxation_times_at_300_K": {"frequency_THz": {"pure": 5.7}, "free_path_nm": {"pure": 470}}, "mean_scattering_rates_of_phonons_at_300_K_per_ns": {"2 THz": {"by_the_defects": 1.6, "by_their_mass_alone": 0.00073, "by_their_bonds_alone": 1.6, "in_the_pure_crystal": 1.9}, "3 THz": {"by_the_defects": 13, "by_their_mass_alone": 0.0038, "by_their_bonds_alone": 14, "in_the_pure_crystal": 9.2}, "4 THz": {"by_the_defects": 100, "by_their_mass_alone": 0.012, "by_their_bonds_alone": 120, "in_the_pure_crystal": 8.1}, "6 THz": {"by_the_defects": 240, "by_their_mass_alone": 0.069, "by_their_bonds_alone": 240, "in_the_pure_crystal": 25}, "8 THz": {"by_the_defects": 200, "by_their_mass_alone": 0.28, "by_their_bonds_alone": 200, "in_the_pure_crystal": 28}, "12 THz": {"by_the_defects": 120, "by_their_mass_alone": 0.49, "by_their_bonds_alone": 120, "in_the_pure_crystal": 100}}}, "lowest_resonance": {"frequency_THz": 4.9}, "the_guest's_neighbours": [{"to": "1 Si", "distance_Å": 2.02, "stretching_constant_eV_per_Å2": 9.4}, {"to": "2 Si", "distance_Å": 2.04, "stretching_constant_eV_per_Å2": 8.6}, {"to": "1 Si", "distance_Å": 2.06, "stretching_constant_eV_per_Å2": 8.6}], "C's_neighbours_in_the_pure_crystal": [{"to": "4 Si", "distance_Å": 1.89, "stretching_constant_eV_per_Å2": 10.0}], "principal_stiffnesses_against_moving_that_atom_alone_eV_per_Å2": {"Be": [11.4, 19.8], "C in the pure crystal": [25.4, 25.4, 25.4]}}, "HSE06": {"mean_conductivity_at_300_K_W_per_m_K": {"pure": 517, "1e17 per cm³": 513, "1e18 per cm³": 480, "1e19 per cm³": 346, "1e20 per cm³": 156, "1e21 per cm³": 43.9}, "defects_per_cm3_that_lower_it_by": {"a tenth": 1.5e+18, "half": 2.8e+19}, "with_1e20_defects_per_cm3": {"fall_at_300_K_percent": 70, "added_thermal_resistivity_at_300_K_m_K_per_kW": 4.5, "conductivity_at_300_K_with_part_of_the_scattering_W_per_m_K": {"the change of mass alone": 513, "the change of the bonds alone": 155}, "other_conductivities_W_per_m_K": {"at 200 K": {"pure": 986, "with_defects": 206}, "at 400 K": {"pure": 344, "with_defects": 129}, "at 600 K": {"pure": 207, "with_defects": 97.1}, "with boundaries that limit free paths to 20 nm, at 300 K": {"pure": 39.1, "with_defects": 27.2}, "with boundaries that limit free paths to 100 nm, at 300 K": {"pure": 121, "with_defects": 52.8}, "with boundaries that limit free paths to 1000 nm, at 300 K": {"pure": 305, "with_defects": 80.8}}, "below_which_half_of_the_heat_is_carried_by_relaxation_times_at_300_K": {"frequency_THz": {"pure": 5.8}, "free_path_nm": {"pure": 510}}, "mean_scattering_rates_of_phonons_at_300_K_per_ns": {"2 THz": {"by_the_defects": 1.4, "by_their_mass_alone": 0.00073, "by_their_bonds_alone": 1.5, "in_the_pure_crystal": 1.9}, "3 THz": {"by_the_defects": 12, "by_their_mass_alone": 0.0038, "by_their_bonds_alone": 13, "in_the_pure_crystal": 8.5}, "4 THz": {"by_the_defects": 100, "by_their_mass_alone": 0.012, "by_their_bonds_alone": 120, "in_the_pure_crystal": 7.4}, "6 THz": {"by_the_defects": 280, "by_their_mass_alone": 0.069, "by_their_bonds_alone": 290, "in_the_pure_crystal": 22}, "8 THz": {"by_the_defects": 210, "by_their_mass_alone": 0.3, "by_their_bonds_alone": 210, "in_the_pure_crystal": 28}, "12 THz": {"by_the_defects": 130, "by_their_mass_alone": 0.51, "by_their_bonds_alone": 130, "in_the_pure_crystal": 91}}}, "lowest_resonance": {"frequency_THz": 4.8}, "the_guest's_neighbours": [{"to": "1 Si"}, {"to": "1 Si", "distance_Å": 2.02, "stretching_constant_eV_per_Å2": 9.7}, {"to": "2 Si", "distance_Å": 2.06, "stretching_constant_eV_per_Å2": 9.3}], "C's_neighbours_in_the_pure_crystal": [{"to": "4 Si", "distance_Å": 1.88, "stretching_constant_eV_per_Å2": 10.5}], "principal_stiffnesses_against_moving_that_atom_alone_eV_per_Å2": {"Be": [12.5, 12.6, 21.1], "C in the pure crystal": [26.1, 26.1, 26.1]}}, "PBEsol": {"mean_conductivity_at_300_K_W_per_m_K": {"pure": 463, "1e17 per cm³": 458, "1e18 per cm³": 425, "1e19 per cm³": 298, "1e20 per cm³": 122, "1e21 per cm³": 30.8}, "defects_per_cm3_that_lower_it_by": {"a tenth": 1.3e+18, "half": 2.3e+19}, "with_1e20_defects_per_cm3": {"fall_at_300_K_percent": 74, "added_thermal_resistivity_at_300_K_m_K_per_kW": 6.0, "conductivity_at_300_K_with_part_of_the_scattering_W_per_m_K": {"the change of mass alone": 459, "the change of the bonds alone": 122}, "other_conductivities_W_per_m_K": {"at 200 K": {"pure": 892, "with_defects": 153}, "at 400 K": {"pure": 306, "with_defects": 104}, "at 600 K": {"pure": 182, "with_defects": 80.1}, "with boundaries that limit free paths to 20 nm, at 300 K": {"pure": 37.5, "with_defects": 26.0}, "with boundaries that limit free paths to 100 nm, at 300 K": {"pure": 113, "with_defects": 49.2}, "with boundaries that limit free paths to 1000 nm, at 300 K": {"pure": 279, "with_defects": 70.9}}, "below_which_half_of_the_heat_is_carried_by_relaxation_times_at_300_K": {"frequency_THz": {"pure": 5.5}, "free_path_nm": {"pure": 510}}, "mean_scattering_rates_of_phonons_at_300_K_per_ns": {"2 THz": {"by_the_defects": 3.7, "by_their_mass_alone": 0.00084, "by_their_bonds_alone": 3.8, "in_the_pure_crystal": 2.6}, "3 THz": {"by_the_defects": 60, "by_their_mass_alone": 0.0044, "by_their_bonds_alone": 68, "in_the_pure_crystal": 8.7}, "4 THz": {"by_the_defects": 310, "by_their_mass_alone": 0.015, "by_their_bonds_alone": 290, "in_the_pure_crystal": 7.2}, "6 THz": {"by_the_defects": 220, "by_their_mass_alone": 0.084, "by_their_bonds_alone": 210, "in_the_pure_crystal": 25}, "8 THz": {"by_the_defects": 190, "by_their_mass_alone": 0.38, "by_their_bonds_alone": 190, "in_the_pure_crystal": 32}, "12 THz": {"by_the_defects": 140, "by_their_mass_alone": 0.41, "by_their_bonds_alone": 140, "in_the_pure_crystal": 100}}}, "lowest_resonance": {"frequency_THz": 3.8}, "the_guest's_neighbours": [{"to": "1 Si", "distance_Å": 2.02, "stretching_constant_eV_per_Å2": 9.9}, {"to": "1 Si"}, {"to": "2 Si", "distance_Å": 2.06, "stretching_constant_eV_per_Å2": 9.3}], "C's_neighbours_in_the_pure_crystal": [{"to": "4 Si", "distance_Å": 1.89, "stretching_constant_eV_per_Å2": 10.1}], "principal_stiffnesses_against_moving_that_atom_alone_eV_per_Å2": {"Be": [12.0, 12.3, 19.1], "C in the pure crystal": [24.3, 24.3, 24.3]}}}, "structure": {"host": {"cell_in_Å": {"r²SCAN": {"a": 4.354}, "HSE06": {"a": 4.344}, "PBEsol": {"a": 4.358}}, "sites_in_r²SCAN": [["Si", "4a", 0.0, 0.0, 0.0], ["C", "4c", 0.25, 0.25, 0.25]], "starting_structure": "a measured one from the Crystallography Open Database"}, "the_guest's_place_in_r²SCAN_as_fractions_of_the_cell": [0.25, 0.256, 0.244], "nearby_atoms_in_r²SCAN_in_Å_from_the_guest_with_x_along_a_and_y_in_the_plane_of_a_and_b": [["Be", 0.0, 0.0, 0.0], ["Si", 1.24, 1.12, -1.12], ["Si", -1.23, -1.19, -1.11], ["Si", -1.23, 1.11, 1.19], ["Si", 1.22, -1.18, 1.18], ["C", 0.01, 2.16, -2.16], ["C", -0.01, -2.21, -2.16], ["C", -0.01, 2.16, 2.21], ["C", -2.23, -0.02, -2.19], ["C", -2.23, 2.19, 0.02], ["C", 0.0, -2.21, 2.21], ["C", 2.24, 2.2, 0.03], ["C", 2.24, -0.03, -2.2], ["C", 2.22, -0.02, 2.24], ["C", 2.22, -2.24, 0.02], ["C", -2.24, -2.25, 0.04], ["C", -2.24, -0.04, 2.25]]}, "notes": {"on all the methods": ["These values are for this defect alone, spread at random, with no clusters or precipitates. The higher concentrations may be far more than the crystal can dissolve.", "Scattering by the defect's spin, or by its hopping between equivalent distortions, is left out.", "Spin–orbit coupling is left out.", "In r²SCAN, the added resistivity at 1e20 per cm³ changes by 7.2% without the finest mesh of wavevectors, by relaxation times, and by 7.5% if the second neighbours' own force constants come from the strain alone.", "In the small supercell, one k-point leaves a force of up to 0.55 eV/Å in r²SCAN on the structure that was relaxed with several. So the defect feels its periodic images strongly there, and the other methods' differences from r²SCAN are less sure.", "The pure crystal's own force constants and scattering rates were calculated once beforehand, in 93 core-hours, which the runs below leave out."]}, "run_times": ["r²SCAN relaxation in VASP, 3 runs (64 to 216 atoms): 558 to 1,949 s each on 32 vCPUs (AMD EPYC).", "r²SCAN relaxation in VASP (64 atoms): 65 s on 16 vCPUs (AMD EPYC).", "r²SCAN force constants in VASP, 2 runs (64 atoms): 1,077 to 1,560 s each on 16 vCPUs (AMD EPYC).", "the change in the force constants, and the supercell's stability, 4 runs: 1 to 2 s each on 4 vCPUs (AMD EPYC, Intel Xeon).", "r²SCAN force constants in VASP, 4 runs (216 atoms): 1,544 to 3,231 s each on 32 vCPUs (AMD EPYC, Intel Xeon).", "the T-matrix, and the Boltzmann equation in phono3py, 3 runs: 303 to 472 s each on 16 vCPUs (AMD EPYC, Intel Xeon).", "the scattering's phase shifts, for any resonances, 3 runs: 86 to 88 s each on 16 vCPUs (AMD EPYC, Intel Xeon).", "HSE06 relaxation in VASP (64 atoms): 864 s on 16 vCPUs (AMD EPYC).", "HSE06 single point, with the orbitals' phases, in VASP (64 atoms): 246 s on 16 vCPUs (AMD EPYC).", "HSE06 force constants in VASP, 2 runs (64 atoms): 800 to 1,972 s each on 16 vCPUs (AMD EPYC, Intel Xeon).", "PBEsol relaxation in VASP (64 atoms): 281 s on 16 vCPUs (AMD EPYC).", "PBEsol force constants in VASP (64 atoms): 421 s on 16 vCPUs (Intel Xeon)."]}